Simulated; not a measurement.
{"formula": "BiCoPdO6", "space_group": "P-31c", "property": "electric field gradients and quadrupole couplings", "method": {"name": "r²SCAN+U (U = 2.3 eV on Co)", "program": "dft", "known_error": "In our tests on 74 crystals, none a known magnet or with a U, 83 quadrupole couplings lay typically 10% from the measured ones, but small ones can be far off, and in four salts with nearly degenerate d orbitals Fe's Mössbauer splittings were mostly 1.6 to 3 times too large."}, "notes": ["The gradients are for atoms at rest. Vzz is the tensor's principal value of largest size. A coupling is the size of eQVzz/h, for the isotope's tabulated quadrupole moment Q (Stone, IAEA, INDC(NDS)-0833, 2021, and for Bi arXiv:2503.19488). The gradients are calculated with harder PAW data than usual, which can change the gradients at elements other than Bi by about a tenth.", "Spin–orbit coupling is left out, which can move the gradients at and beside Bi. In our tests it moved some heavy elements' by next to nothing, and Bi's in Bi₂Se₃ by over half."], "caution": "Some of these results are doubtful; see the notes after them.", "structure": {"cell": {"a": 5.015, "c": 9.046}, "sites": [["Bi", "2b", 0, 0, 0], ["Co", "2c", "1/3", "2/3", 0.25], ["Pd", "2d", "2/3", "1/3", 0.25], ["O", "12i", 0.0129, 0.3681, 0.132]], "relaxed_in": "r²SCAN+U (U = 2.3 eV on Co)", "starting_structure": "a calculated one from the Alexandria database"}, "values": {"sites": {"Bi": {"Vzz_1e21_V_per_m2": -7.62, "asymmetry": 0.0, "Vzz_axis": "along c", "isotope": "209Bi", "quadrupole_coupling_size_MHz": 77.8, "highest_NQR_line_MHz": 13.0}, "Co": {"Vzz_1e21_V_per_m2": -0.01}, "Pd": {"Vzz_1e21_V_per_m2": null}, "O": {"Vzz_1e21_V_per_m2": -13.6, "asymmetry": 0.59, "isotope": "17O", "quadrupole_coupling_size_MHz": 8.43, "highest_NQR_line_MHz": 2.39}}}, "ground_state": {"method": "r²SCAN+U", "program": "dft", "energy_above_hull_meV_per_atom": 73, "magnetic_order": "none"}, "notes_on_the_results": {"notes": ["In 10²¹ V/m², Vzz comes out as −1.5 (asymmetry 0.00) at Pd. That isn't given as a value, since it's what is left of large parts that cancel, on which our codes have disagreed.", "By Löwdin's projections, Bi's p orbital along the axis of Vzz holds 0.56 electrons, and the two across it 0.52 each on average. These counts move charge from anions to cations, so they compare only between sites with like neighbours, and to about 0.03 electron. In our tests an imbalance of under 0.2 electron followed the gradient poorly.", "At Co and O, a coarser mesh of k-points may change the gradient by up to a quarter, or by 0.04 × 10²¹ V/m² where it is small.", "At Co the asymmetry comes out as 0.00, and 59Co's coupling and highest NQR line as 0.142 and 0.031 MHz. Only Vzz is given as a value, and it shows only that the gradient is near zero, since in a metal so small a one may be mostly the k-mesh's noise.", "The remaining notes are on the crystal's structure and ground state.", "The crystal comes out as a metal with its U, which suits insulators: a U favours moments, and an order of charges or orbitals that would open a gap can be missed.", "Spin–orbit coupling takes the ground state's density of states at the Fermi level from 0.10 to 0.13 per eV per atom."]}, "run_times": {"this_property": ["r²SCAN+U single point with electric field gradients, 2 runs (18 atoms, 800 eV cutoff): 46 s (600 k-points) and 90 s (1,183 k-points) on 16 vCPUs (Intel Xeon).", "r²SCAN+U single point (18 atoms, 600 k-points): 26 s on 16 vCPUs (Intel Xeon).", "Together these used 43 vCPU-minutes."]}}